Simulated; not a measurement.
{"formula": "Ba2CuAu3Ge4", "space_group": "P-4m2", "property": "electric field gradients and quadrupole couplings", "method": {"name": "r²SCAN", "program": "dft", "known_error": "These runs use's own PAW data, which differ from the ground state's."}, "notes": ["The gradients are for atoms at rest. Vzz is the tensor's principal value of largest size. A coupling is the size of eQVzz/h, for the isotope's tabulated quadrupole moment Q (Stone, IAEA, INDC(NDS)-0833, 2021). A site's number counts its element's sites in the structure's order.", "Spin–orbit coupling is left out, which can move the gradients at and beside Au. In our tests it moved some heavy elements' by next to nothing, and Bi's in Bi₂Se₃ by over half."], "caution": "Some of these results are doubtful; see the notes after them.", "values": {"sites": {"Ba": {"Vzz_1e21_V_per_m2": 3.41, "asymmetry": 0.19, "isotope": "137Ba", "quadrupole_coupling_size_MHz": 19.5, "highest_NQR_line_MHz": 9.79}, "Cu": {"Vzz_1e21_V_per_m2": -0.32, "asymmetry": 0.0, "isotope": "63Cu", "quadrupole_coupling_size_MHz": 1.71, "highest_NQR_line_MHz": 0.854}, "Au1": {"Vzz_1e21_V_per_m2": 2.43, "asymmetry": 0.0, "Vzz_axis": "along c", "isotope": "197Au", "quadrupole_coupling_size_MHz": 32.2, "highest_NQR_line_MHz": 16.1}, "Au2": {"Vzz_1e21_V_per_m2": -2.65, "asymmetry": 0.34, "Vzz_axis": "along c (towards a neighbouring Ge)", "isotope": "197Au", "quadrupole_coupling_size_MHz": 35.0, "highest_NQR_line_MHz": 17.8}, "Ge1": {"Vzz_1e21_V_per_m2": -8.86, "asymmetry": 0.0, "isotope": "73Ge", "quadrupole_coupling_size_MHz": 42.0, "highest_NQR_line_MHz": 7.0}, "Ge2": {"Vzz_1e21_V_per_m2": -9.37, "asymmetry": 0.0, "isotope": "73Ge", "quadrupole_coupling_size_MHz": 44.4, "highest_NQR_line_MHz": 7.4}, "Ge3": {"Vzz_1e21_V_per_m2": -3.88, "asymmetry": 0.86, "isotope": "73Ge", "quadrupole_coupling_size_MHz": 18.4, "highest_NQR_line_MHz": 2.87}}}, "structure": {"cell": {"a": 4.561, "c": 10.64}, "sites": [["Ba", "2g", 0, 0.5, 0.246], ["Cu", "1a", 0, 0, 0], ["Au", "1b", 0.5, 0.5, 0], ["Au", "2g", 0, 0.5, 0.628], ["Ge", "1c", 0.5, 0.5, 0.5], ["Ge", "1d", 0, 0, 0.5], ["Ge", "2g", 0, 0.5, 0.8799]], "relaxed_in": "r²SCAN", "starting_structure": "a calculated one from the Alexandria database"}, "ground_state": {"method": "r²SCAN", "program": "dft", "energy_above_hull_meV_per_atom": 35, "magnetic_order": "none"}, "notes_on_the_results": {"notes": ["At Au1, a coarser mesh of k-points changes the gradient by 5%.", "At Au2, a coarser mesh of k-points changes the gradient by 12%.", "By Löwdin's projections in the DFT code, Au1's d orbitals hold 9.58 electrons, and dxy + dx²−y² − (dxz + dyz)/2 − dz² is 0.00, with z along the axis of Vzz; Au2's d orbitals hold 9.54 electrons, and dxy + dx²−y² − (dxz + dyz)/2 − dz² is −0.02, with z along the axis of Vzz. These counts move charge from anions to cations, so they compare only between sites with like neighbours, and to about 0.03 electron. A positive imbalance makes Vzz more positive, but uneven p orbitals, which aren't counted, often outweigh it.", "The gradient at Au1 and Au2 is less sure than the known error says. Those of linear gold(I) were 11 to 38% too small, and those of square-planar gold(III) up to 1.9 mm/s off, most of all where the measured one is near zero.", "At Ba, Cu, Ge1, Ge2 and Ge3, a coarser mesh of k-points may change the gradient by up to a quarter, or by 0.04 × 10²¹ V/m² where it is small.", "Where the asymmetry is near 1, Vzz's sign and axis say little."]}, "run_times": {"this_property": ["r²SCAN single point with electric field gradients (10 atoms, 1,800 k-points): 65 s on 4 vCPUs (Intel Xeon).", "r²SCAN single point with electric field gradients on a coarser k-mesh as a check (10 atoms, 784 k-points): 35 s on 4 vCPUs (Intel Xeon).", "r²SCAN single point (10 atoms, 384 k-points): 53 s on 4 vCPUs (AMD EPYC).", "Together these used 10 vCPU-minutes."]}}